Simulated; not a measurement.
{"formula": "SmB6O8[B(OH)3](OH)5", "space_group": "P-1", "property": "band gap", "method": {"name": "HSE06, without phonons or spin–orbit coupling", "program": "our DFT code", "known_error": "In our tests on 19 crystals other than halides to which it gave over 6 eV, HSE06 missed the measured gap, mostly an edge of absorption, by 0.65 eV on average, and was usually too narrow."}, "notes": ["Real 4f levels can lie within the gap, and absorb light below it.", "Coordinates of k are in the reciprocal axes of the conventional cell.", "The remaining notes are on the crystal's structure and ground state.", "Sm is calculated as trivalent, with its 4f electrons held in the core, so their moment and levels are left out. Its PAW file is pslibrary's, regenerated with an added f projector that was set by agreement with VASP.", "Sm's empty 4f level may really lie below the conduction band, and narrow the gap."], "structure": {"cell": {"a": 6.792, "b": 7.124, "c": 12.28, "alpha": 92.61, "beta": 99.62, "gamma": 102.22}, "sites": [["Sm", "2i", 0.2106, 0.2401, 0.4544], ["H", "2i", 0.0427, 0.1639, 0.1348], ["H", "2i", 0.0348, 0.6083, 0.0842], ["H", "2i", 0.1297, 0.5662, 0.6447], ["H", "2i", 0.2025, 0.7405, 0.2244], ["H", "2i", 0.2741, 0.5105, 0.8746], ["H", "2i", 0.3938, 0.2356, 0.0875], ["H", "2i", 0.45, 0.1728, 0.9099], ["H", "2i", 0.4845, 0.9735, 0.6366], ["B", "2i", 0.0661, 0.8295, 0.3625], ["B", "2i", 0.1212, 0.0071, 0.7801], ["B", "2i", 0.2655, 0.7561, 0.5447], ["B", "2i", 0.2808, 0.6666, 0.0144], ["B", "2i", 0.3231, 0.2941, 0.7073], ["B", "2i", 0.3432, 0.6241, 0.3681], ["B", "2i", 0.4091, 0.4014, 0.225], ["O", "2i", 0.0443, 1.0005, 0.3055], ["O", "2i", 0.1005, 0.8993, 0.8667], ["O", "2i", 0.1217, 0.6923, 0.6191], ["O", "2i", 0.1261, 0.3042, 0.6392], ["O", "2i", 0.1659, 0.8932, 0.4771], ["O", "2i", 0.1878, 0.5276, 0.9301], ["O", "2i", 0.1752, 0.6935, 0.098], ["O", "2i", 0.2059, 0.7388, 0.3068], ["O", "2i", 0.2859, 0.5915, 0.4743], ["O", "2i", 0.3018, 0.1338, 0.7782], ["O", "2i", 0.302, 0.4333, 0.308], ["O", "2i", 0.3209, 0.2498, 0.1495], ["O", "2i", 0.4107, 0.4735, 0.7796], ["O", "2i", 0.4494, 0.2703, 0.6243], ["O", "2i", 0.4751, 0.8479, 0.5999], ["O", "2i", 0.4765, 0.7653, 0.0172]], "relaxed_in": "r²SCAN+rVV10", "starting_structure": "a calculated one from the Materials Project"}, "values": {"band_gap_eV": 7.82, "gap_type": "direct", "valence_top_at": "Γ", "conduction_bottom_at": "Γ", "least_direct_gap_eV": 7.82}, "ground_state": {"method": "r²SCAN+rVV10", "program": "our DFT code", "energy_above_hull_meV_per_atom": 0, "band_gap_eV": 6.5, "magnetic_order_without_4f_moments": "none"}, "notes_on_the_results": {"notes": ["The valence bands are as high at the zone-boundary point k = (0, 0, 0.5), to within 0.01 eV."]}, "run_times": {"this_property": ["Our DFT code, HSE06 single point with band energies (64 atoms, 12 k-points, bands at 7 k-points): 8.6 min on 16 vCPUs (AMD EPYC)."]}}